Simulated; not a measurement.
{"formula": "BaCo2(PO4)2", "space_group": "R-3", "property": "band gap and magnetic moments under pressure", "method": {"name": "r²SCAN+U (U = 2.3 eV on Co), from cells of slightly less and more volume with the shape and atoms relaxed, at 0 K", "program": "dft", "known_error": "In our tests of r²SCAN on nine mostly stiff crystals without moments, the gap's dE/d ln V was on average 1.0 eV from the measured one and its dE/dP 7 meV per GPa, though a soft crystal's error per GPa can be many times that, and those tests say nothing of a magnet's slopes."}, "notes": ["The remaining notes are on the crystal's structure and ground state.", "In our tests on oxides, the gap in r²SCAN with a U missed measured ones by 0.5 eV on average, and was about as often too wide as too narrow.", "r²SCAN+U can choose the wrong magnetic order, or give one to a crystal that really has none."], "caution": "Some of these results are doubtful; see the notes after them.", "values": {"gap_slope_with_pressure_meV_per_GPa": -4.7, "gap_slope_with_log_volume_eV": 0.32, "least_direct_gap_slope_with_log_volume_eV": 0.19, "log_moment_slope_with_log_volume": 0.0, "hydrostatic_bulk_modulus_GPa": 67.9}, "structure": {"cell": {"a": 4.86, "c": 23.264}, "sites": [["Ba", "3a", 0, 0, 0], ["Co", "6c", 0, 0, 0.1703], ["P", "6c", 0, 0, 0.4256], ["O", "6c", 0, 0, 0.3605], ["O", "18f", 0.0116, 0.309, 0.5526]], "relaxed_in": "r²SCAN+U (U = 2.3 eV on Co)", "starting_structure": "a measured one from the Crystallography Open Database"}, "ground_state": {"method": "r²SCAN+U", "program": "dft", "energy_above_hull_meV_per_atom": 0, "band_gap_eV": 2.86, "magnetic_order": "ferromagnetic", "kind_of_order_is_decided_in_this_method": false}, "notes_on_the_results": {"notes": ["With 2% less and more volume (steps of 0.02 in ln V), and the shape and atoms relaxed, in the same magnetic order, the pressure changes by +1.42 and −1.30 GPa, which is a bulk modulus of 67.9 GPa. Each 1% of volume changes a by 0.13% and c by 0.75%.", "The r²SCAN+U gap changes by −7 meV when squeezed and by +6 meV when stretched, so dE/d ln V is 0.32 eV and dE/dP is −4.7 meV per GPa.", "The least direct gap changes by −4 meV when squeezed and by +4 meV when stretched, so its dE/d ln V is 0.19 eV and its dE/dP is −2.8 meV per GPa.", "The integral of the spin density's size, which is 0.47 μB per atom, changes by 0.00% when squeezed and by 0.00% when stretched, so d ln m/d ln V is 0.00. The net moment doesn't change.", "A slope of under 1 eV in the volume is within the method's error, so even its sign is unsure.", "The remaining notes are on the crystal's structure and ground state.", "The magnetic order is undecided, since the lowest states are too close to rank with confidence."]}, "run_times": {"this_property": ["r²SCAN+U relaxation in a fixed cell, 5 runs (13 atoms, 256 k-points, spin-polarised): from 11 s (1 step) to 25 s (6 steps) on 16 vCPUs (AMD EPYC), summing to 85 s.", "r²SCAN+U single point with band energies, 3 runs (13 atoms, 256 k-points, bands at 36 k-points, spin-polarised): 10 s each on 16 vCPUs (AMD EPYC), summing to 30 s.", "Together these used 31 vCPU-minutes."]}}